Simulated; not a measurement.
{"formula": "C8H16N2O8S2", "space_group": "P-1", "property": "band gap", "method": {"name": "HSE06, without phonons or spin–orbit coupling, but for the values that name the coupling", "program": "dft", "known_error": "In our tests on crystals of molecules or rare-gas atoms, HSE06's gap was 2 to 4.6 eV narrower than our G₀W₀'s and 3.8 narrower than one measured band gap, though 0.3 above one edge of absorption."}, "notes": ["Coordinates of k are in the reciprocal axes of the conventional cell."], "structure": {"cell": {"a": 5.23, "b": 6.452, "c": 10.194, "alpha": 88.34, "beta": 77.26, "gamma": 70.9}, "sites": [["C", "2i", 0.0484, 0.0066, 0.2218], ["C", "2i", 0.069, 0.1951, 0.1321], ["C", "2i", 0.1348, 0.4141, 0.5132], ["C", "2i", 0.3264, 0.8825, 0.2554], ["H", "2i", 0.0062, 0.1141, 0.8297], ["H", "2i", 0.1223, 0.3143, 0.1847], ["H", "2i", 0.1532, 0.7766, 0.6128], ["H", "2i", 0.1695, 0.0323, 0.5828], ["H", "2i", 0.2327, 0.1301, 0.0425], ["H", "2i", 0.2626, 0.4585, 0.8938], ["H", "2i", 0.3651, 0.8677, 0.6756], ["H", "2i", 0.5037, 0.6693, 0.3761], ["O", "2i", 0.2265, 0.2319, 0.4508], ["O", "2i", 0.2395, 0.4755, 0.5992], ["O", "2i", 0.3056, 0.7623, 0.3599], ["O", "2i", 0.4551, 0.1107, 0.8148], ["N", "2i", 0.1724, 0.9145, 0.654], ["S", "2i", 0.2598, 0.6637, 0.9164]], "relaxed_in": "r²SCAN+rVV10", "starting_structure": "a measured one from the Crystallography Open Database"}, "values": {"band_gap_eV": 4.72, "gap_type": "indirect, but nearly direct", "valence_top_at": "zone-boundary point k = (0.5, 0.5, 0.5)", "conduction_bottom_at": "zone-boundary point k = (0.5, 0.5, 0)", "least_direct_gap_eV": 4.74, "least_direct_gap_at": "zone-boundary point k = (0.5, 0.5, 0)", "band_gap_with_spin_orbit_eV": 4.72}, "ground_state": {"method": "r²SCAN+rVV10", "program": "dft", "energy_above_hull_meV_per_atom": 130, "band_gap_eV": 3.65, "magnetic_order": "none"}, "notes_on_the_results": {"notes": ["Spin–orbit coupling doesn't change the gap in r²SCAN on this structure, and so is taken not to change HSE06's."]}, "run_times": {"this_property": ["HSE06 single point with band energies (36 atoms, 18 k-points, bands at 6 k-points): 17 s on 16 vCPUs (AMD EPYC).", "r²SCAN single point, 2 runs (36 atoms): 6 s (32 k-points) and 12 s (140 k-points) on 16 vCPUs (AMD EPYC).", "r²SCAN single point with band energies, 2 runs (36 atoms, 32 k-points): 6 s (bands at 30 k-points) and 12 s (bands at 132 k-points) on 16 vCPUs (AMD EPYC).", "r²SCAN+SOC single point with band energies (36 atoms, 32 k-points, with a search for the band edges over many further k-points): 14 s on 16 vCPUs (AMD EPYC).", "Together these used 18 vCPU-minutes.", "Of these, the runs added for a study of the band edges with spin–orbit coupling (methods run: r²SCAN, r²SCAN+SOC) used 13 vCPU-minutes.", "A calculation may also rest on runs that weren't added for it."]}}